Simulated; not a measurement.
{"formula": "Ti2MnFe", "space_group": "P4/mmm", "property": "magnetic moments under pressure", "method": {"name": "r²SCAN, from cells of slightly less and more volume with the shape and atoms relaxed, at 0 K", "program": "dft", "known_error": "In our tests of r²SCAN on three strongly magnetic metals, the net moment's fall with pressure was within 12% of the measured one in two of them, but three times too small in YFe₂, and in 29 crystals whose d ln m/d ln V was 1 or more, another meta-GGA found no magnetic order in half, and typically differed by a factor of two in the rest."}, "notes": ["The remaining notes are on the crystal's structure and ground state.", "r²SCAN puts the magnetic metals Cr, Fe and Co too low in energy beside many of their compounds, so one that has been made can seem unstable, most of all where that element is among its competing phases.", "r²SCAN can give a metal moments that are too large, or that the real one lacks, and can choose the wrong order."], "values": {"log_moment_slope_with_log_volume": null, "hydrostatic_bulk_modulus_GPa": null}, "structure": {"cell": {"a": 2.992, "c": 6.177}, "sites": [["Ti", "2g", 0, 0, 0.2608], ["Mn", "1c", 0.5, 0.5, 0], ["Fe", "1d", 0.5, 0.5, 0.5]], "relaxed_in": "r²SCAN", "starting_structure": "a calculated one from the Open Quantum Materials Database"}, "ground_state": {"method": "r²SCAN", "program": "dft", "energy_above_hull_meV_per_atom": 9, "magnetic_order": "ferrimagnetic"}, "notes_on_the_results": {"notes": ["Under pressure the stress doesn't follow the strain smoothly, as happens near a transition, so the numbers that follow may be far off, and don't count as results. With 2% less and more volume (steps of 0.02 in ln V), and the shape and atoms relaxed, in the same magnetic order, the pressure changes by +0.55 and −1.22 GPa, which is a bulk modulus of 44.1 GPa. Each 1% of volume changes a by 0.20% and c by 0.59%. The integral of the spin density's size, which is 1.72 μB per atom, changes by −9.44% when squeezed and by +6.55% when stretched, so d ln m/d ln V is 4.00. The net moment changes by −0.266 and +0.202 μB per formula unit."]}, "run_times": {"this_property": ["r²SCAN relaxation in a fixed cell, 7 runs (4 atoms, 3,872 k-points, spin-polarised): from 10 s (1 step) to 39 s (3 steps) on 16 vCPUs, summing to 2.8 min."]}}